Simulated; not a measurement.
{"formula": "Nb3Mo5", "space_group": "Im-3m", "property": "phonon-limited electrical resistivity", "method": {"name": "Harmonic phonons and their coupling to the electrons by linear response in r²SCAN, without spin–orbit coupling, and then the Boltzmann equation, whose result our own script scales to the converged plasma energy", "program": "dft", "known_error": "In our tests it gave 0.35 to 1.6 times the measured resistivities of 37 compounds, and typically 0.85 times."}, "notes": ["Its metals are perfectly ordered here, and a real alloy of them may not be. The resistivity is the ordered model's. Scattering by disorder is left out, and can far outweigh the phonons', so the disordered alloy's may be many times higher.", "The mesh of phonons stands for a supercell 11 Å wide. The electrons' smearing of 0.4 eV, with which the phonons were calculated, can hide a weak charge-density wave. For the sums over the Fermi surface, the phonons and their coupling were interpolated onto a much denser mesh.", "The wire is a square one along an edge of the cubic cell, whose walls scatter every electron diffusely. Wires in other directions may differ: in our two tests on cubic metals, they gave up to 7% more in NiAl, and about twice as much in ReO₃.", "The mean free path isn't scaled to the converged plasma energy, and its convergence with the mesh for the Fermi surface wasn't checked. With an eighth of the points on the mesh for the Fermi surface, the resistivity comes out within 1%, and the wire's differs by under 1%. The full mesh's density of states is within 3% of the converged one. The phonons' own mesh wasn't refined.", "In our tests on 20 superconductors, λ in r²SCAN was typically 1.5 times the value inferred from experiment."], "structure": {"cell": {"a": 6.4}, "sites": [["Nb", "6b", 0, 0.5, 0.5], ["Mo", "2a", 0, 0, 0], ["Mo", "8c", 0.25, 0.25, 0.25]], "relaxed_in": "r²SCAN", "starting_structure": "a calculated one from the Alexandria database"}, "values": {"resistivity_300K_microohm_cm": 4.6, "resistivity_rise_300K_percent_per_K": 0.38, "resistivity_77K_microohm_cm": 0.5, "resistivity_of_8nm_wire_along_best_of_three_axes_300K_microohm_cm": 15, "current_weighted_mean_free_path_300K_nm": 18, "drude_lifetime_300K_fs": 18, "electronic_thermal_conductivity_by_wiedemann_franz_300K_W_per_m_K": 160, "plasma_energy_eV": 7.8, "root_mean_square_fermi_speed_1e6_m_per_s": 0.87, "states_of_both_spins_at_fermi_level_per_eV_per_atom": 0.5, "electron_phonon_coupling_lambda": 0.26, "transport_electron_phonon_coupling": 0.25, "phonon_energy_below_which_half_of_the_transport_coupling_lies_meV": 25, "phonon_energy_below_which_half_of_the_resistivity_at_77K_lies_meV": 22}, "ground_state": {"method": "r²SCAN", "program": "dft", "energy_above_hull_meV_per_atom": 10, "magnetic_order": "none"}, "notes_on_the_results": {"notes": ["In μΩ cm, the resistivity is 1207 times the transport coupling, λ_tr, over the square of the plasma energy in eV, times 0.93 for how fully 300 K excites the phonons, and times 0.98 for the rest: the current favours the states that scatter least, and the bands change within kT of the Fermi level. The rise with temperature and the value at 77 K are by Ziman's formula, which at 77 K lay 10 to 80% above the full Boltzmann equation in our tests."]}, "run_times": {"this_property": ["r²SCAN single point, 2 runs (8 atoms): 6 s (4×4×4 k-mesh) and 11 s (9×9×9 k-mesh) on 4 vCPUs (Intel Xeon).", "r²SCAN relaxation (8 atoms, 7×7×7 k-mesh, 3 steps): 12 s on 4 vCPUs (Intel Xeon).", "r²SCAN DFPT electron–phonon coupling with its ground state, Boltzmann resistivity and Eliashberg equations (8 atoms, 6×6×6 k-mesh, 2×2×2 q-mesh, 16×16×16 fine k- and q-mesh): 15 min on 16 vCPUs (Intel Xeon).", "Together these used 4.1 vCPU-hours."]}}